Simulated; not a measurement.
{"formula": "Mn24Ru5", "space_group": "C2", "property": "relaxed structure and formation energy", "method": {"name": "r²SCAN", "program": "dft", "known_error": "On magnetic metals in our tests, it missed measured formation enthalpies by 0.08 eV per atom and volumes by 2% on average. Its competing phases and elements may have used any of our builds. Put on one zero, their energies agreed within 0.13 meV per atom in nine of ten, but about one magnetic run in fifty ended in another state."}, "notes": ["A learned potential took the relaxation's first steps, and DFT finished it. No distortion of lower symmetry was looked for, except any that an order of spins or orbitals brings, so the crystal may be unstable against one.", "The hull is built from a list of measured and predicted phases of these elements, in the same method. Most of those were relaxed by a learned potential and then loosely by DFT, which in a few left the potential's cell as it was.", "In our tests the cohesive energies of 22 transition metals missed by 0.4 eV per atom on average, and a compound carries its elements' errors in proportion.", "The states at the Fermi level are averaged over about 0.1 eV.", "A label such as Mn1 counts that element's sites, in the structure's order.", "The formation energy is relative to antiferromagnetic δ-Mn (lower in r²SCAN than its usual form) and hcp Ru.", "Our list of phases has no other structure of this formula, so none was compared.", "r²SCAN can give a metal moments that are too large, or that the real one lacks, and can choose the wrong order.", "r²SCAN's large moments on Mn made several metals' volumes over 5% too large in our tests."], "caution": "Some of these results are doubtful; see the notes after them.", "values": {"formation_energy_eV_per_atom": -0.024, "energy_above_hull_meV_per_atom": 80, "cohesive_energy_eV_per_atom": 3.78, "band_gap_eV": 0.0, "states_at_fermi_level_per_eV_per_atom": 0.57, "unenhanced_sommerfeld_coefficient_mJ_per_K2_per_mol_of_atoms": 1.34, "density_g_per_cm3": 7.63, "volume_Å3_per_atom": 13.69, "magnetic_order": "antiferromagnetic", "kind_of_order_is_decided_in_this_method": true, "net_moment_μB_per_formula_unit": 0.0, "dimensions_of_bonding": 3, "is_polar": true, "nearest_neighbours_Å": {"Mn–Mn": 2.29, "Mn–Ru": 2.6}, "neighbours": {"Mn1, Mn2, Mn8, Mn9 and Mn10": "11 Mn at 2.47 to 2.85 Å and 2 Ru (1 at 2.60 to 2.67 and 1 at 2.93 to 3.17 Å)", "Mn3, Mn4, Mn6 and Mn12": "8 Mn at 2.29 to 2.84 Å and 4 Ru at 2.70 to 3.10 Å [distorted icosahedron]", "Mn5": "8 Mn at 2.29 to 2.78 Å and 4 Ru at 2.81 to 3.03 Å [distorted icosahedron]", "Mn7": "11 Mn at 2.49 to 2.80 Å and 1 Ru at 2.63 Å", "Mn11": "8 Mn at 2.33 to 2.79 Å and 4 Ru (3 at 2.71 to 2.77 and 1 at 3.16 Å) [distorted icosahedron]", "Ru1": "12 Mn at 2.77 to 2.89 Å and 4 Ru (2 at 2.87 and 2 at 2.94 Å)", "Ru2 and Ru3": "15 Mn at 2.60 to 3.19 Å and 1 Ru at 2.87 to 2.94 Å"}, "lowest_mixture_of_other_formulas": [{"formula": "Mn3Ru", "space_group": "P4/mmm", "share_of_atoms": 0.69, "formation_energy_eV_per_atom": -0.151, "structure_is_from": "our own calculations"}, {"formula": "Mn", "share_of_atoms": 0.31}], "energy_above_that_mixture_meV_per_atom": 80}, "structure": {"cell": {"a": 12.917, "b": 9.273, "c": 9.222, "beta": 134.05}, "sites": [["Mn", "4c", 0.0381, 0, 0.3931], ["Mn", "4c", 0.0396, 0.2855, 0.6811], ["Mn", "4c", 0.0819, 0.9228, 0.1728], ["Mn", "4c", 0.0899, 0.3727, 0.9949], ["Mn", "4c", 0.0898, 0.7275, 0.3753], ["Mn", "4c", 0.0915, 0.56, 0.8103], ["Mn", "4c", 0.138, 0.1816, 0.2718], ["Mn", "4c", 0.1414, 0.4994, 0.6007], ["Mn", "4c", 0.1459, 0.1033, 0.9982], ["Mn", "4c", 0.148, 0.7926, 0.6849], ["Mn", "4c", 0.2205, 0.0666, 0.802], ["Mn", "4c", 0.2248, 0.2383, 0.6219], ["Ru", "2a", 0, 0.642, 0], ["Ru", "4c", 0.179, 0.82, 0.9941], ["Ru", "4c", 0.183, 0.458, 0.3617]], "relaxed_in": "r²SCAN", "before_relaxation": {"source": "a calculated one from the Alexandria database", "space_group": "I-43m", "cell": {"a": 8.696}, "sites": [["Mn", "24g", 0.0898, 0.0898, 0.2826], ["Mn", "24g", 0.1425, 0.1425, 0.5329], ["Ru", "2a", 0, 0, 0], ["Ru", "8c", 0.3166, 0.3166, 0.3166]]}}, "notes_on_the_results": {"notes": ["The crystal's relaxation began in space group I-43m with 29 atoms in the primitive cell, and didn't keep that symmetry.", "A non-collinear magnetic order, of which none was calculated, is likely to be lower."]}, "run_times": {"relaxation_and_ground_state": ["The learned potential PET-OMat, first guess at the structure, which DFT may not use (29 atoms): 13 s on 4 vCPUs (AMD EPYC).", "r²SCAN single point (29 atoms, 3×3×3 k-mesh, spin-polarised): 5.3 min on 4 vCPUs (Intel Xeon).", "r²SCAN relaxation, 8 runs (spin-polarised): from 36 s to 11 min (both of those: 29 atoms, 5×5×5 k-mesh, 8 steps) on 16 vCPUs, summing to 36 min.", "r²SCAN single point, 86 runs (spin-polarised): from 16 s (29 atoms, 5×5×5 k-mesh, light settings) to 5.5 min (58 atoms, 108 k-points) on 16 vCPUs, summing to 2.5 h.", "r²SCAN single point with band energies, 2 runs (29 atoms, 6×6×6 k-mesh, spin-polarised): 7.8 min (bands at 150 k-points) and 10 min (bands at 149 k-points) on 16 vCPUs (Intel Xeon).", "Together these used 54 vCPU-hours."]}}